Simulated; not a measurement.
{"formula": "Pb6WO6(BO3)2", "space_group": "Cmcm", "property": "Bader charges", "method": {"name": "r²SCAN+rVV10, with Bader's analysis of the density", "program": "our DFT code", "known_error": "In our tests on over 100 crystals, our DFT code's and VASP's mean charges of an element differed by 0.01 e in the median, and by about 0.3 e at most, in perchlorates, where our DFT code's match a calculation with all the electrons."}, "notes": ["Sites are numbered by element in the order of the structure's list, and are given only where an element's atoms differ by 0.05 e or more.", "A Bader charge is not an oxidation state: in a salt it's usually smaller, and in an alloy it also counts how the atoms share the space.", "Our own script averages the atoms' charges, and gives any maximum of the density on a bond between two like atoms of a non-metal or metalloid to those atoms.", "The values leave out spin–orbit coupling.", "The remaining notes are on the crystal's structure and ground state.", "The gap in r²SCAN+rVV10 is typically 20 to 30% too narrow, by our tests.", "With spin–orbit coupling a gap in r²SCAN+rVV10 is usually too narrow, so it needn't be nearer the real one than the gap without."], "caution": "The crystal's structure or ground state is in some doubt; see the notes after the results.", "values": {"mean_charges_e": {"Pb": 1.38, "W": 2.89, "B": 2.4, "O": -1.33}, "charges_of_unlike_sites_e": {"Pb1": 1.43, "Pb2": 1.36, "O1": -1.49, "O2": -1.13, "O3": -1.16, "O4": -1.23, "O5": -1.5}, "mean_basin_volumes_Å3": {"Pb": 23.6, "W": 11.7, "B": 1.5, "O": 15.2}}, "structure": {"cell": {"a": 18.39, "b": 6.278, "c": 11.723}, "sites": [["Pb", "8g", 0.2075, 0.2013, 0.25], ["Pb", "16h", 0.1042, 0.2618, 0.5915], ["W", "4c", 0, 0.2274, 0.25], ["B", "8e", 0.2467, 0, 0], ["O", "8e", 0.171, 0, 0], ["O", "8f", 0, 0.0656, 0.1254], ["O", "8g", 0.0777, 0.3992, 0.25], ["O", "8g", 0.1455, 0.8747, 0.25], ["O", "16h", 0.2164, 0.443, 0.5972]], "relaxed_in": "r²SCAN+rVV10", "starting_structure": "a calculated one from the Materials Project"}, "ground_state": {"method": "r²SCAN+rVV10", "program": "our DFT code", "energy_above_hull_meV_per_atom": 2, "magnetic_order": "none"}, "notes_on_the_results": {"notes": ["The remaining notes are on the crystal's structure and ground state.", "The ground state's band edges weren't searched for again with spin–orbit coupling, so its gap with that may be too wide."]}, "run_times": {"this_property": ["Our DFT code, r²SCAN+rVV10 single point with Bader charges (42 atoms, 72 k-points): 37 s on 16 vCPUs (AMD EPYC)."]}}